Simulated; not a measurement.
{"formula": "Mn3NbO8", "space_group": "Cc", "property": "band gap", "method": {"name": "HSE06, without phonons or spin–orbit coupling", "program": "dft", "known_error": "In our tests on 44 magnetic insulators of 3d metals, HSE06 missed the measured gap, mostly an edge of absorption, by 0.7 eV on average, and was usually too wide."}, "notes": ["Whether the gap is direct is judged in the zone of the magnetic cell, which is twice as large as the crystal's primitive cell and folds its bands.", "The remaining notes are on the crystal's structure and ground state.", "r²SCAN+U can choose the wrong magnetic order, or give one to a crystal that really has none."], "values": {"band_gap_eV": 2.33, "gap_type": "indirect, but nearly direct", "least_direct_gap_eV": 2.35, "sizes_of_the_largest_moments_within_atomic_spheres_μB": {"Mn": 3.29}}, "structure": {"cell": {"a": 5.881, "b": 9.875, "c": 9.25, "beta": 92.34}, "sites": [["Mn", "4a", 0, 0.0824, 0], ["Mn", "4a", 0.002, 0.4165, 0.5008], ["Mn", "4a", 0.255, 0.1712, 0.5026], ["Nb", "4a", 0.2453, 0.3386, 0.7839], ["O", "4a", 0.0037, 0.0852, 0.3838], ["O", "4a", 0.0328, 0.2563, 0.6139], ["O", "4a", 0.2203, 0.4825, 0.6299], ["O", "4a", 0.2439, 0.3355, 0.3989], ["O", "4a", 0.2575, 0.0017, 0.0954], ["O", "4a", 0.2672, 0.1692, 0.8778], ["O", "4a", 0.4627, 0.259, 0.6234], ["O", "4a", 0.4946, 0.0878, 0.3928]], "relaxed_in": "r²SCAN+U (U = 1.7 eV on Mn)", "starting_structure": "a calculated one from the Materials Project"}, "ground_state": {"method": "r²SCAN+U", "program": "dft", "energy_above_hull_meV_per_atom": 82, "band_gap_eV": 1.17, "magnetic_order": "antiferromagnetic"}, "run_times": {"this_property": ["HSE06 single point with band energies (48 atoms, 16 k-points, bands at 6 k-points, spin-polarised): 98 s on 32 vCPUs (AMD EPYC)."]}}